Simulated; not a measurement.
{"formula": "SrCu5As2", "space_group": "Immm", "property": "Bader charges", "method": {"name": "r²SCAN, with Bader's analysis of the density", "program": "our DFT code", "known_error": "In our tests on over 100 crystals, our DFT code's and VASP's mean charges of an element differed by 0.01 e in the median, and by about 0.3 e at most, in perchlorates, where our DFT code's match a calculation with all the electrons."}, "notes": ["A Bader charge is not an oxidation state: in a salt it's usually smaller, and in an alloy it also counts how the atoms share the space.", "Our own script averages the atoms' charges, and gives any maximum of the density on a bond between two like atoms of a non-metal or metalloid to those atoms.", "Electrons between the atoms, as in an electride, count as an atom's unless the density has a maximum there."], "structure": {"cell": {"a": 4.069, "b": 6.794, "c": 9.359}, "sites": [["Sr", "2a", 0, 0, 0], ["Cu", "2d", 0.5, 0, 0.5], ["Cu", "8l", 0, 0.1761, 0.3613], ["As", "4j", 0.5, 0, 0.2485]], "relaxed_in": "r²SCAN", "starting_structure": "a calculated one from the Alexandria database"}, "values": {"mean_charges_e": {"Sr": 1.39, "Cu": 0.03, "As": -0.76}, "mean_basin_volumes_Å3": {"Sr": 17.6, "Cu": 14.1, "As": 20.7}}, "ground_state": {"method": "r²SCAN", "program": "our DFT code", "energy_above_hull_meV_per_atom": 101, "magnetic_order": "none"}, "run_times": {"this_property": ["Our DFT code, r²SCAN single point with Bader charges (8 atoms, 720 k-points): 44 s on 4 vCPUs (Intel Xeon)."]}}